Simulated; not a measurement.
{"formula": "Y4MgRu2Cu", "space_group": "R-3m", "property": "relaxed structure and formation energy", "method": {"name": "r²SCAN", "program": "dft", "known_error": "On alloys and other crystals with few anions or none in our tests, it missed measured formation enthalpies by 0.05 eV per atom and volumes by 1.5% on average. Its competing phases and elements may have used any of our builds. Put on one zero, their energies agreed within 0.13 meV per atom in nine of ten, but about one magnetic run in fifty ended in another state."}, "notes": ["A learned potential took the relaxation's first steps, and DFT finished it. No distortion of lower symmetry was looked for, except any that an order of spins or orbitals brings, so the crystal may be unstable against one.", "The hull is built from a list of measured and predicted phases of these elements, in the same method. Most of those were relaxed by a learned potential and then loosely by DFT, which in a few left the potential's cell as it was.", "In our tests the cohesive energies of 22 transition metals missed by 0.4 eV per atom on average, and a compound carries its elements' errors in proportion.", "The states at the Fermi level are averaged over about 0.1 eV.", "A label such as Y1 counts that element's sites, in the structure's order.", "The formation energy is relative to hcp Y (ferromagnetic in r²SCAN, unlike the real metal; the moments lower that metal by about 40 meV per Y atom), hcp Mg, hcp Ru and fcc Cu.", "Our list of phases has no other structure of this formula, so none was compared."], "structure": {"cell": {"a": 4.928, "c": 24.198}, "sites": [["Y", "6c", 0, 0, 0.1289], ["Y", "6c", 0, 0, 0.3796], ["Mg", "3a", 0, 0, 0], ["Ru", "6c", 0, 0, 0.252], ["Cu", "3b", 0, 0, 0.5]], "relaxed_in": "r²SCAN", "before_relaxation": {"source": "a calculated one from the Alexandria database", "space_group": "R-3m", "cell": {"a": 4.944, "c": 24.381}, "sites": [["Y", "6c", 0, 0, 0.1285], ["Y", "6c", 0, 0, 0.3796], ["Mg", "3a", 0, 0, 0], ["Ru", "6c", 0, 0, 0.2523], ["Cu", "3b", 0, 0, 0.5]]}}, "values": {"formation_energy_eV_per_atom": -0.25, "energy_above_hull_meV_per_atom": 50, "cohesive_energy_eV_per_atom": 4.59, "band_gap_eV": 0.0, "states_at_fermi_level_per_eV_per_atom": 0.68, "unenhanced_sommerfeld_coefficient_mJ_per_K2_per_mol_of_atoms": 1.6, "density_g_per_cm3": 6.32, "volume_Å3_per_atom": 21.2, "magnetic_order": "none", "dimensions_of_bonding": 3, "is_polar": false, "nearest_neighbours_Å": {"Y–Cu": 2.91, "Y–Ru": 2.97, "Y–Mg": 3.06}, "neighbours": {"Y1": "4 Ru (1 at 2.98 and 3 at 3.07 Å), 3 Cu at 2.99 Å, 1 Mg at 3.12 Å and 6 Y (3 at 3.38 and 3 at 3.48 Å)", "Y2": "1 Cu at 2.91 Å, 4 Ru (3 at 2.97 and 1 at 3.09 Å), 3 Mg at 3.06 Å and 6 Y (3 at 3.48 and 3 at 3.62 Å)", "Mg": "8 Y (6 at 3.06 and 2 at 3.12 Å) and 6 Ru at 3.46 Å", "Ru": "8 Y at 2.97 to 3.09 Å and 3 Mg at 3.46 Å", "Cu": "8 Y (2 at 2.91 and 6 at 2.99 Å) [cube]"}, "shortest_distances_of_other_pairs_Å": {"Ru–Cu": 3.52}, "lowest_mixture_of_other_formulas": [{"formula": "Y2RuCu", "space_group": "P4/mmm", "share_of_atoms": 0.5, "formation_energy_eV_per_atom": -0.316, "structure_is_from": "OQMD"}, {"formula": "Y2MgRu", "space_group": "P4/mmm", "share_of_atoms": 0.5, "formation_energy_eV_per_atom": -0.285, "structure_is_by_analogy": true}], "energy_above_that_mixture_meV_per_atom": 50}, "notes_on_the_results": {"notes": ["No lower state came from starting with parallel spins."]}, "run_times": {"relaxation_and_ground_state": ["The learned potential PET-MAD, first guess at the structure, which DFT may not use (8 atoms): 13 s on 4 vCPUs (AMD EPYC).", "r²SCAN single point, 5 runs (8 atoms): from 10 s (196 k-points, light settings) to 19 s (500 k-points) on 4 vCPUs (AMD EPYC), summing to 72 s.", "r²SCAN relaxation (8 atoms, 256 k-points, 5 steps): 10 s on 16 vCPUs (AMD EPYC).", "r²SCAN single point with band energies (8 atoms, 256 k-points, bands at 150 k-points): 12 s on 16 vCPUs (AMD EPYC).", "Together these used 12 vCPU-minutes."]}}